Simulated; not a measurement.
{"formula": "AgBiF4", "space_group": "P4/mmm", "property": "surface energy and band edges", "of": {"face": "(0 0 1)", "termination": "half a plane of Ag, with 2 F at 1.59 Å beneath it as cut"}, "method": {"name": "r²SCAN on a slab, with HSE06 for the band edges that are marked so", "program": "dft", "known_error": "In our tests on ten faces, ionisation energies were on average 0.4 eV off in HSE06 and 0.8 in r²SCAN, and up to 1.1 and 1.7 too low (MgO), and seven faces' affinities 0.3 and 0.4 eV off on average, and up to 0.9 and 1.2; the surface energy is untested."}, "notes": ["The cut leaves half of one plane on each side, and a face that ends in a whole plane can have very different values.", "The cut breaks 25.5 Ag–F (2.54 Å) bonds per nm², for the two new faces together.", "The slab is bare and stoichiometric. A learned potential (PET-OMat) chose its cut and starting positions, from which r²SCAN relaxed it, with its middle held. A reconstruction may have been missed.", "The remaining notes are on the crystal's structure and ground state.", "r²SCAN puts Cu's and Ag's filled d levels too high, so such a compound's gap is typically 1 to 2 eV too narrow, and can close.", "With spin–orbit coupling a gap in r²SCAN is usually too narrow, so it needn't be nearer the real one than the gap without."], "structure": {"cell": {"a": 3.957, "c": 5.816}, "sites": [["Ag", "1a", 0, 0, 0], ["Bi", "1d", 0.5, 0.5, 0.5], ["F", "4i", 0, 0.5, 0.2734]], "relaxed_in": "r²SCAN", "starting_structure": "a calculated one, made by putting other elements into a structure from the Materials Project or the Crystallography Open Database and relaxing it with the learned potential PET-OMat", "slab": {"atoms": 48, "thickness_A": 23.3, "surface_cell": {"a": 5.6, "b": 5.6, "gamma": 90.0}}}, "values": {"surface_energy_J_per_m2": 0.53, "ionisation_energy_eV": 4.94, "electron_affinity_eV": 2.53, "ionisation_energy_hse06_eV": 5.95, "electron_affinity_hse06_eV": 2.14, "gap_at_face_eV": 2.41, "tensile_surface_stress_averaged_over_directions_N_per_m": -0.4, "outer_atoms_move_out_from_slab_middle_A": {"Ag": -0.33}}, "ground_state": {"method": "r²SCAN", "program": "dft", "energy_above_hull_meV_per_atom": 19, "magnetic_order": "none"}, "notes_on_the_results": {"notes": ["The values leave out spin–orbit coupling, which takes the crystal's gap from 2.41 to 1.92 eV, and can move both band edges."]}, "run_times": {"this_property": ["The learned potential PET-OMat, first guess at the structure, which DFT may not use (6 atoms): 9 s on 4 vCPUs (AMD EPYC).", "The learned potential PET-OMat, screening and relaxations of candidate slabs, 3 runs (at most 128 atoms): from 45 s (1 face) to 8.5 min (13 faces) on 16 vCPUs (AMD EPYC), summing to 10 min.", "r²SCAN relaxation in a fixed cell, 8 runs (cell with vacuum): from 11 s (48 atoms, 9 k-points, 2 steps) to 53 s (72 atoms, 10 k-points, 6 steps) on 16 vCPUs (AMD EPYC), summing to 3.7 min.", "r²SCAN single point, 10 runs: from 4 s (12 atoms, 80 k-points) to 76 s (48 atoms, 8 k-points, cell with vacuum) on 4 vCPUs, summing to 5.1 min.", "r²SCAN single point, 5 runs (cell with vacuum): from 17 s (42 atoms, 18 k-points) to 40 s (72 atoms, 12 k-points) on 16 vCPUs (AMD EPYC), summing to 2.1 min.", "r²SCAN single point with band energies, 4 runs (cell with vacuum): from 27 s (42 atoms, 18 k-points, bands at 26 k-points) to 86 s (72 atoms, 12 k-points, bands at 21 k-points) on 16 vCPUs (AMD EPYC), summing to 3.2 min.", "r²SCAN single point with band energies, 2 runs (6 atoms, bands at 1 k-point): 5 s (72 k-points) and 6 s (108 k-points) on 4 vCPUs.", "HSE06 single point with band energies (6 atoms, 108 k-points, bands at 2 k-points): 11 s on 16 vCPUs (AMD EPYC).", "HSE06 single point, 4 runs (cell with vacuum): from 31 s (36 atoms, 9 k-points) to 1.7 min (48 atoms, 8 k-points) on 16 vCPUs (AMD EPYC), summing to 4.4 min.", "Together these used 6.8 vCPU-hours.", "These runs were for 4 cuts of its faces together."]}}